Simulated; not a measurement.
{"formula": "Ba2AgIn", "space_group": "P2_1/m", "property": "relaxed structure and formation energy", "method": {"name": "r²SCAN", "program": "dft", "known_error": "On alloys and other crystals with few anions or none in our tests, it missed measured formation enthalpies by 0.05 eV per atom and volumes by 1.5% on average. Its competing phases and elements may have used any of our builds. Put on one zero, their energies agreed within 0.13 meV per atom in nine of ten, but about one magnetic run in fifty ended in another state."}, "notes": ["A learned potential took the relaxation's first steps, and DFT finished it. No distortion of lower symmetry was looked for, except any that an order of spins or orbitals brings, so the crystal may be unstable against one.", "The hull is built from a list of measured and predicted phases of these elements, in the same method. Most of those were relaxed by a learned potential and then loosely by DFT, which in a few left the potential's cell as it was.", "In our tests the cohesive energies of 22 transition metals missed by 0.4 eV per atom on average, and a compound carries its elements' errors in proportion.", "A label such as Ba1 counts that element's sites, in the structure's order.", "The formation energy is relative to bcc Ba, fcc Ag and tetragonal In.", "Our list of phases has no other structure of this formula, so none was compared."], "caution": "Some of these results are doubtful; see the notes after them.", "structure": {"cell": {"a": 6.442, "b": 5.15, "c": 9.675, "beta": 103.23}, "sites": [["Ba", "2e", 0.2134, 0.25, 0.4177], ["Ba", "2e", 0.7208, 0.25, 0.9405], ["Ag", "2e", 0.6689, 0.25, 0.2809], ["In", "2e", 0.1728, 0.25, 0.7718]], "relaxed_in": "r²SCAN", "before_relaxation": {"source": "a calculated one from the Alexandria database", "space_group": "P2_1/m", "cell": {"a": 6.569, "b": 5.113, "c": 9.761, "beta": 104.94}, "sites": [["Ba", "2e", 0.2133, 0.25, 0.4229], ["Ba", "2e", 0.7168, 0.25, 0.9355], ["Ag", "2e", 0.6632, 0.25, 0.2814], ["In", "2e", 0.1633, 0.25, 0.7755]]}}, "values": {"formation_energy_eV_per_atom": -0.392, "energy_above_hull_meV_per_atom": 31, "cohesive_energy_eV_per_atom": 2.73, "band_gap_eV": 0.0, "states_at_fermi_level_per_eV_per_atom": 0.25, "unenhanced_sommerfeld_coefficient_mJ_per_K2_per_mol_of_atoms": 0.58, "density_g_per_cm3": 5.29, "volume_Å3_per_atom": 39.06, "magnetic_order": "none", "dimensions_of_bonding": 3, "is_polar": false, "nearest_neighbours_Å": {"Ag–In": 2.86, "Ba–Ag": 3.39}, "neighbours": {"Ba1": "4 Ag (1 at 3.45, 1 at 3.48 and 2 at 3.83 Å), 3 In (1 at 3.49 and 2 at 3.75 Å) and 6 Ba (2 at 4.33, 2 at 4.41 and 2 at 4.48 Å)", "Ba2": "3 Ag (1 at 3.39 and 2 at 3.88 Å), 4 In (1 at 3.53, 1 at 3.65 and 2 at 3.74 Å) and 6 Ba (2 at 4.19, 2 at 4.36 and 2 at 4.41 Å)", "Ag": "2 In at 2.86 Å (129° apart) and 7 Ba at 3.39 to 3.88 Å", "In": "2 Ag at 2.86 Å (129° apart) and 7 Ba at 3.49 to 3.75 Å"}, "lowest_mixture_of_other_formulas": [{"formula": "BaAg", "space_group": "Pnma", "share_of_atoms": 0.5, "formation_energy_eV_per_atom": -0.267, "structure_is_from": "the Materials Project"}, {"formula": "BaIn", "space_group": "Cmcm", "share_of_atoms": 0.5, "formation_energy_eV_per_atom": -0.579, "structure_is_from": "the Materials Project"}], "energy_above_that_mixture_meV_per_atom": 31}, "notes_on_the_results": {"notes": ["The states at the Fermi level are averaged over about 0.1 eV. Its bands overlap so little that this average may be what gives it most of them, so they and the Sommerfeld coefficient are only rough.", "The relaxed crystal is itself among the listed phases, one from Alexandria.", "No moments survive from a start with parallel spins.", "It has no gap, as the valence and conduction bands overlap, by at least 0.19 eV."]}, "run_times": {"relaxation_and_ground_state": ["The learned potential PET-MAD, first guess at the structure, which DFT may not use (8 atoms): 11 s on 4 vCPUs (Intel Xeon).", "r²SCAN single point, 2 runs (8 atoms): 11 s (120 k-points, light settings) and 23 s (36 k-points, spin-polarised) on 4 vCPUs (AMD EPYC).", "r²SCAN single point (8 atoms, 120 k-points, spin-polarised, light settings): 11 s on 16 vCPUs (AMD EPYC).", "r²SCAN relaxation, 2 runs (8 atoms): 15 s (120 k-points, 6 steps) and 20 s (288 k-points, 4 steps) on 16 vCPUs (AMD EPYC).", "r²SCAN single point with band energies, 2 runs (8 atoms, 144 k-points): 13 s (bands at 70 k-points) and 16 s (bands at 234 k-points) on 16 vCPUs (AMD EPYC).", "r²SCAN single point with band energies (8 atoms, 144 k-points, bands at 35 k-points): 25 s on 4 vCPUs (AMD EPYC).", "Together these used 25 vCPU-minutes."]}}